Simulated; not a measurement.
{"formula": "BP", "space_group": "F-43m", "property": "the bulk modulus, at the volume where the RPA's energy is least", "method": {"name": "the RPA on the bulk modulus, starting from the crystal as relaxed in r²SCAN", "program": "VASP 6.6.1; our DFT code", "by_quantity": ["bulk modulus: RPA"], "in_general": "Exact exchange plus correlation in the random-phase approximation (RPA), on r²SCAN's orbitals, at five volumes, without vibrations. The ground state's own method gives the curve's shape. Against measurements listed by Goldzak et al. (2022) and Levämäki et al. (2014), it missed on average by 2% for seven simple insulators, 4% for ten nonmagnetic transition metals and 7% for five soft metals. r²SCAN missed by 3, 8 and 6%. VASP gives the exchange and correlation energies, or our DFT code for a soft metal, and in a check the other repeats them. Our own scripts choose the cells, combine and extrapolate the runs, and fit the curve.", "caveats": ["The error is judged from the energies' scatter and their changes with the settings, and from the error of the volume, on which a modulus depends steeply. It leaves out the RPA's own error."]}, "notes": ["VASP calculated the energy by the RPA, with exact exchange, on r²SCAN's orbitals, at 9.56, 10.56, 11.67, 12.90 and 14.26 Å³ per atom.", "The error is judged from the energies' scatter and their changes with the settings, and from the error of the volume, on which a modulus depends steeply. It leaves out the RPA's own error. The calculations went as far as 125 k-points."], "structure": {"cell": {"a": 4.537}, "sites": [["B", "4a", 0, 0, 0], ["P", "4c", 0.25, 0.25, 0.25]], "relaxed_in": "r²SCAN", "starting_structure": "a measured one from the Crystallography Open Database"}, "values": {"bulk_modulus_by_the_RPA_in_GPa": 171}, "notes_on_the_results": {"notes": ["Bulk modulus by the RPA: 171 ± 6 GPa, at zero pressure and without vibrations. That is at 11.65 Å³ per atom, where its energy is least.", "From the same cells r²SCAN gives 169 GPa, at its own 11.67 Å³ per atom. The two methods' own moduli differ by no more than the error, so this doesn't settle which is the larger.", "At those volumes the RPA's energy lies 273, 63, 0, 61 and 225 meV per atom above the lowest of them, and r²SCAN's figures are 276, 65, 0, 58 and 219.", "r²SCAN's curve is scaled and tilted to fit the RPA's energies, which scatter about it by 0.2 meV per atom. The symmetry is kept, so nothing here tests whether the crystal is stable."], "on_the_method": {"uncertainty_of_the_calculation": {"bulk modulus": "6 GPa"}}}, "run_times": {"this_calculation": ["Our DFT code, r²SCAN relaxation in a fixed cell, 5 runs (2 atoms, 12×12×12 k-mesh, 1 step): 2 s each on 4 vCPUs, summing to 10 s."]}}